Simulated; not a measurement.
{"formula": "Mg3Si9B36C", "space_group": "R3m", "property": "lattice thermal conductivity", "of": {"temperature_K": 300}, "method": {"name": "the phonons' Boltzmann equation with three-phonon, four-phonon and isotope scattering, and wave-like tunnelling between branches, on forces from r²SCAN", "program": "The DFT code, and phono3py 4.13, with our own scripts for the force constants, the four-phonon rates and the isotopes' scattering", "known_error": "In our test of r²SCAN near 300 K on 7 crystals with such strongly damped phonons, it was typically a factor of 1.4 from the measured value, and mostly too low. Our first tests had four-phonon rates from the quartic constants alone. With this record's method, on r²SCAN's or r²SCAN+rVV10's forces from the DFT code, 68 crystals' conductivities near 300 K lay a median of 12% above their measured values, and missed them by a factor of 1.3 on average. Most of those have no molecular ion."}, "notes": ["The crystal is taken as perfectly ordered, and any mixing of its elements on one kind of site, as in a solid solution, would usually lower the conductivity, and greatly if their masses differ widely.", "The conductivity is a mean over directions, for the perfect lattice as it is at 0 K, whether or not that survives to this temperature.", "The force constants were fitted to the forces in 48 randomly displaced supercells, with Born charges found by perturbation theory with r²SCAN.", "The strongest bonds set the cubic forces' share, which says little of a loosely held atom.", "The carriers' medians are weighted by the heat that each mode carries, and that of the free path needn't be the product of the other two. These medians follow whichever modes still carry the heat, so more scattering can raise them.", "Branches are counted from the lowest at each wavevector.", "The phonons' mesh has 225 wavevectors, and a listed mode's share of the heat is that of all its equivalent wavevectors together. The modes nearest Γ also stand for the longer waves that the mesh misses, so their shares, and those of the lowest frequencies, depend on the mesh. The four-phonon rates are sampled at random, so the lifetime and share of a mode that is scattered mostly that way can be far off.", "Tunnelling between branches is in the conductivity, and is left out of the shares of the heat and of the medians.", "Wavevectors q are in the reciprocal axes of the conventional cell.", "The remaining notes are on the crystal's structure and ground state.", "The gap in r²SCAN is typically 20 to 30% too narrow, by our tests."], "caution": "Some of these results are doubtful; see the notes after them.", "values": {"conductivity_W_per_m_K": 2.3, "conductivity_by_axis_W_per_m_K": {"a": 2.5, "b": 2.5, "c": 1.9}, "isotopically_pure_conductivity_W_per_m_K": 2.5, "conductivity_in_100_nm_grains_W_per_m_K": 2.2, "conductivity_by_axis_within_one_100_nm_grain_W_per_m_K": {"a": 2.4, "b": 2.4, "c": 1.9}, "frequency_below_which_heat_is_carried_in_100_nm_grains_cm-1": {"50%": 274, "90%": 456}, "percent_of_heat_by_the_lowest_three_branches_in_100_nm_grains": 1, "lattice_thermal_diffusivity_mm2_per_s": 1.0, "isochoric_heat_capacity_MJ_per_m3_K": 2.24, "heat_carriers": {"median_free_path_nm": null, "median_speed_km_per_s": 2.4, "median_lifetime_ps": null, "percent_of_heat_capacity_that_carries_half_the_heat": null}, "frequency_below_which_heat_is_carried_cm-1": {"50%": 269, "90%": 453}, "percent_of_heat_by_frequency_cm-1": {"0 to 100": 8, "100 to 200": 26, "200 to 300": 24, "300 to 400": 24, "400 to 500": 11, "500 to 600": 3, "over 600": 4}, "percent_of_heat_by_branch": {"1": 0, "2": 0, "3": 0, "4": 3, "5": 4, "6": 12, "7 to 147": 80}, "modes_that_carry_the_most_heat": [{"branch": 6, "at": "q = (1/5, 0, 0)", "equivalent_wavevectors": 6, "frequency_cm-1": 94, "speed_km_per_s": 12, "lifetime_ps": null, "percent_of_heat": null}, {"branch": 6, "at": "q = (1/5, 0, 1/3)", "equivalent_wavevectors": 6, "frequency_cm-1": 110, "speed_km_per_s": 9.2, "lifetime_ps": null, "percent_of_heat": null}, {"branch": 6, "at": "q = (0, 1/5, 1/3)", "equivalent_wavevectors": 6, "frequency_cm-1": 118, "speed_km_per_s": 10, "lifetime_ps": null, "percent_of_heat": null}, {"branch": 5, "at": "q = (1/5, 1/5, 1/3)", "equivalent_wavevectors": 12, "frequency_cm-1": 111, "speed_km_per_s": 5.7, "lifetime_ps": null, "percent_of_heat": null}, {"branch": 13, "at": "q = (0, 2/5, 1/3)", "equivalent_wavevectors": 6, "frequency_cm-1": 198, "speed_km_per_s": 7.5, "lifetime_ps": null, "percent_of_heat": null}, {"branch": 5, "at": "q = (1/5, 1/5, 0)", "equivalent_wavevectors": 6, "frequency_cm-1": 104, "speed_km_per_s": 6.7, "lifetime_ps": null, "percent_of_heat": null}, {"branch": 18, "at": "q = (1/5, 2/5, 1/3)", "equivalent_wavevectors": 12, "frequency_cm-1": 244, "speed_km_per_s": 5.0, "lifetime_ps": null, "percent_of_heat": null}, {"branch": 8, "at": "q = (1/5, 1/5, 0)", "equivalent_wavevectors": 6, "frequency_cm-1": 148, "speed_km_per_s": 5.3, "lifetime_ps": null, "percent_of_heat": null}], "heat_capacity_weighted_anharmonic_linewidth_percent_of_frequency": 4.2, "that_linewidth_without_four_phonon_scattering_percent": 1.0, "cubic_forces_at_classical_thermal_displacements_percent_of_harmonic": 13, "four_phonon_percent_of_heat_carrying_phonons_scattering": 34, "tunnelling_percent_of_conductivity": 28}, "structure": {"cell": {"a": 10.084, "c": 16.382}, "sites": [["Mg", "9b", 0.1653, 0.8347, 0], ["Si", "3a", 0, 0, 0.1011], ["Si", "3a", 0, 0, 0.2445], ["Si", "3a", 0, 0, 0.6257], ["Si", "9b", 0.132, 0.868, 0.2769], ["Si", "9b", 0.2027, 0.7973, 0.7303], ["B", "9b", 0.0969, 0.9031, 0.5676], ["B", "9b", 0.1482, 0.8518, 0.4004], ["B", "9b", 0.1901, 0.8099, 0.6062], ["B", "9b", 0.2474, 0.7526, 0.4404], ["B", "18c", 0.0034, 0.1765, 0.8694], ["B", "18c", 0.0084, 0.3035, 0.5539], ["B", "18c", 0.0438, 0.3714, 0.4519], ["B", "18c", 0.1557, 0.4876, 0.1384], ["C", "3a", 0, 0, 0.7371]], "relaxed_in": "r²SCAN", "starting_structure": "a calculated one from the Materials Project"}, "ground_state": {"method": "r²SCAN", "program": "dft", "energy_above_hull_meV_per_atom": 0, "magnetic_order": "none"}, "notes_on_the_results": {"notes": ["The isotopes' scattering is by Tamura's formula, with each atom's density of modes from our own sum over 6,802 wavevectors, in place of phono3py's widths.", "The four-phonon rates are our own sum of the golden rule. Beside the quartic constants, their amplitude has the cubic ones in second order, which cancel much of the quartic term where stiff bonds swing. Here four-phonon scattering still gives much of the mean linewidth. Small errors in the fitted constants can spoil that cancellation, so the linewidth may be too high, and the conductivity too low.", "Resonances, which the three-phonon rates already count, are subtracted from the four-phonon ones, and a rate that then falls below zero is set to zero.", "The conductivity along c may not be converged, since the mesh of phonons has no more wavevectors along c than the coarser one that checks it.", "In a piezoelectric crystal single modes' lifetimes are sensitive to the dynamical quadrupoles, which are left out. So the listed modes have no lifetimes or shares of the heat, and only the speed is given for the carriers.", "The conductivity would be 125% higher without four-phonon scattering, and unchanged in the relaxation-time approximation. The rise without four-phonon scattering is more than those collisions' share suggests, partly since it rests on modes with little other scattering, which are sampled coarsely.", "Our own correction for the longest sound waves, which phono3py's mesh samples poorly, gives 4% of the conductivity.", "The grains' walls are taken to scatter every phonon. The conductivity in grains includes 0.66 W/(m K) of tunnelling, which was calculated again with the walls' scattering added to the modes' widths. The values by axis within one grain include tunnelling.", "Tunnelling isn't calculated again for the mean values without four-phonon scattering and with one isotope of each element, but is held at 0.66 W/(m K).", "By the fitted force constants, the lowest optical mode at Γ is 66 cm⁻¹, with 98% of its kinetic energy on Mg; and the lowest mode of the waves that double the cell, at q = (0, 1/2, 1), is 64 cm⁻¹, with 99% of its kinetic energy on Mg. A mode can be low because its atoms are heavy, so these shares needn't show which atom is held most loosely.", "At 300 K its phonons are strongly damped. Heat then also shifts their frequencies, which is left out, and can change the value by a third or more.", "A separate calculation of its harmonic spectrum, by frozen waves, found no imaginary mode at its own wavevectors."]}, "run_times": {"this_property": ["Drawing of randomly displaced supercells: 6 s on 4 vCPUs (Intel Xeon).", "r²SCAN single point, 52 runs: from 9 s (147 atoms, 4 k-points) to 61 s (245 atoms, 12 k-points) on 16 vCPUs, summing to 19 min.", "r²SCAN DFPT permittivity and Born charges with their ground state (49 atoms, 50 k-points, further k-points of its own for the field's response): 59 s on 16 vCPUs (Intel Xeon).", "phono3py and our own script, phonon Boltzmann transport with three-phonon scattering and randomly sampled four-phonon processes, after a fit of force constants to given forces (49 atoms, 225 three-phonon q-points): 23 min on 16 vCPUs (Intel Xeon).", "Together these used 12 vCPU-hours."]}}